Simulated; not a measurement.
{"formula": "Cs3NaPb2F9", "space_group": "P-3m1", "property": "relaxed structure and formation energy", "method": {"name": "r²SCAN", "program": "dft", "known_error": "On oxides and halides in our tests, it missed measured formation enthalpies by 0.07 eV per atom and volumes by 1% on average. Its competing phases and elements may have used any of our builds. Put on one zero, their energies agreed within 0.13 meV per atom in nine of ten, but about one magnetic run in fifty ended in another state."}, "notes": ["A learned potential took the relaxation's first steps, and DFT finished it. No distortion of lower symmetry was looked for, except any that an order of spins or orbitals brings, so the crystal may be unstable against one.", "The values with spin–orbit coupling rest on a further run, with no atom moved. All the others leave it out. In our tests on four compounds of Pb, formation energies lay 0.12 eV per atom below measured enthalpies on average without the coupling, and 0.03 below with it.", "The hull is built from a list of measured and predicted phases of these elements, in the same method. Most of those were relaxed by a learned potential and then loosely by DFT, which in a few left the potential's cell as it was.", "Without spin–orbit coupling, which lowers free atoms of Tl, Pb, Bi and Po, the cohesive energy is too high.", "The states at the Fermi level are averaged over about 0.1 eV.", "A label such as Cs1 counts that element's sites, in the structure's order.", "The formation energy is relative to bcc Cs, bcc Na, fcc Pb and F₂ molecules.", "Our list of phases has no other structure of this formula, so none was compared."], "caution": "Some of these results are doubtful; see the notes after them.", "values": {"formation_energy_eV_per_atom": -2.709, "energy_above_hull_meV_per_atom": 27, "cohesive_energy_eV_per_atom": 3.82, "band_gap_eV": 0.0, "states_at_fermi_level_per_eV_per_atom": 0.23, "unenhanced_sommerfeld_coefficient_mJ_per_K2_per_mol_of_atoms": 0.55, "density_g_per_cm3": 5.57, "volume_Å3_per_atom": 20.02, "magnetic_order": "none", "formation_energy_with_spin_orbit_eV_per_atom": -2.663, "band_gap_with_spin_orbit_eV": 0.0, "states_at_fermi_level_with_spin_orbit_per_eV_per_atom": 0.23, "dimensions_of_bonding": 3, "is_polar": false, "nearest_neighbours_Å": {"Pb–F": 2.27, "Na–F": 2.32, "Cs–F": 3.18}, "neighbours": {"Cs1": "12 F (6 at 3.28 and 6 at 3.32 Å) [CsF₁₂ cuboctahedron]", "Cs2": "12 F (3 at 3.18, 6 at 3.28 and 3 at 3.37 Å) [CsF₁₂ cuboctahedron]", "Na": "6 F at 2.32 Å [NaF₆ octahedron]", "Pb": "6 F (3 at 2.27 and 3 at 2.37 Å) [PbF₆ octahedron]", "F1": "2 Pb at 2.37 Å (180° apart) and 4 Cs (2 at 3.28 and 2 at 3.37 Å)", "F2": "1 Pb at 2.27 Å, 1 Na at 2.32 Å and 4 Cs (1 at 3.18, 2 at 3.28 and 1 at 3.32 Å)"}, "shortest_distances_of_other_pairs_Å": {"Cs–Pb": 3.86, "Cs–Na": 3.98}, "lowest_mixture_of_other_formulas": [{"formula": "CsPbF3", "space_group": "Pnma", "share_of_atoms": 0.5, "formation_energy_eV_per_atom": -2.709, "structure_is_by_analogy": true}, {"formula": "Cs2PbF6", "space_group": "P-3m1", "share_of_atoms": 0.3, "formation_energy_eV_per_atom": -2.656, "structure_is_by_analogy": true}, {"formula": "NaF", "space_group": "Fm-3m", "share_of_atoms": 0.133, "formation_energy_eV_per_atom": -2.951, "structure_is_from": "the Materials Project"}, {"formula": "CsF", "space_group": "Fm-3m", "share_of_atoms": 0.067, "formation_energy_eV_per_atom": -2.856, "structure_is_from": "the Materials Project"}], "energy_above_that_mixture_meV_per_atom": 27}, "structure": {"cell": {"a": 6.552, "c": 8.079}, "sites": [["Cs", "1a", 0, 0, 0], ["Cs", "2d", "1/3", "2/3", 0.3451], ["Na", "1b", 0, 0, 0.5], ["Pb", "2d", "1/3", "2/3", 0.8228], ["F", "3e", 0.5, 0, 0], ["F", "6i", 0.1684, 0.8316, 0.6637]], "relaxed_in": "r²SCAN", "before_relaxation": {"source": "a calculated one from the Alexandria database", "space_group": "P-3m1", "cell": {"a": 6.672, "c": 8.22}, "sites": [["Cs", "1a", 0, 0, 0], ["Cs", "2d", "1/3", "2/3", 0.3473], ["Na", "1b", 0, 0, 0.5], ["Pb", "2d", "1/3", "2/3", 0.8248], ["F", "3e", 0.5, 0, 0], ["F", "6i", 0.1697, 0.8303, 0.6654]]}}, "notes_on_the_results": {"notes": ["Through its 6 F, Na shares corners with 6 Pb. Through its 6 F, Pb shares corners with 3 Na and 3 Pb (Pb–F–Pb 180°). That count leaves out Cs.", "The CsPbF₃ in the mixture lies 12 meV per atom below a measured form, which is in space group Pm-3m (COD 1525673).", "No moments survive from a start with parallel spins.", "Its Fermi level lies about 0.4 eV below a gap of about 4.3 eV, with 1 hole between them for every 15 atoms.", "In our runs, under 1% of the halogen-rich crystals that began from a measured structure were metals without moments. So the real crystal may distort, split its valences or take moments, and have a gap, though HSE06 seldom opened one in such a metal's own structure."]}, "run_times": {"relaxation_and_ground_state": ["The learned potential PET-MAD, first guess at the structure, which DFT may not use (15 atoms): 11 s on 4 vCPUs (AMD EPYC).", "r²SCAN single point, 4 runs (15 atoms): from 11 s (100 k-points, light settings) to 27 s (288 k-points) on 4 vCPUs (Intel Xeon), summing to 74 s.", "r²SCAN relaxation (15 atoms, 144 k-points, 5 steps): 13 s on 16 vCPUs (Intel Xeon).", "r²SCAN single point with band energies (15 atoms, 144 k-points, bands at 104 k-points): 17 s on 16 vCPUs (Intel Xeon).", "r²SCAN single point with density of states (15 atoms, 100 k-points, 800-point k-mesh for the density of states): 24 s on 16 vCPUs (Intel Xeon).", "r²SCAN+SOC single point with density of states (15 atoms, 100 k-points, 800-point k-mesh for the density of states): 45 s on 16 vCPUs (Intel Xeon).", "Together these used 32 vCPU-minutes."]}}